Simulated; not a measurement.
{"formula": "KO3", "space_group": "I4/mcm", "property": "lattice thermal conductivity", "of": {"temperature_K": 300}, "method": {"name": "the phonons' Boltzmann equation with three-phonon, four-phonon and isotope scattering but none by spins, and wave-like tunnelling between branches, on forces from r²SCAN", "program": "The DFT code, phono3py 4.13 and FourPhonon 1.3, with our own scripts for the force constants", "known_error": "In our tests near 300 K, some in PBEsol, crystals that were too anharmonic for this method or had imaginary modes came out at 0.3 to 4 times the measured value."}, "notes": ["The forces are those of the antiferromagnetic state that was calculated, at 0 K. Heat that the spins carry is left out, and so is their scattering of phonons. That scattering would lower the lattice's part, above all where the spins are disordered. In our test at 300 K, MnF₂, MnO and MnTe, and NiO and Fe₂O₃ with a U, came out at 0.7 to 1.4 times their measured conductivities, but Cr₂O₃ at 3.4 times.", "An element's sites are numbered in the order in which the structure lists them.", "Wavevectors q are in the reciprocal axes of the conventional cell.", "The remaining notes are on the crystal's structure and ground state.", "Where the moments lie on non-metals, the gap in r²SCAN can be far narrower than a hybrid functional's.", "r²SCAN can choose the wrong magnetic order, or give one to a crystal that really has none."], "caution": "Some of these results are doubtful; see the notes after them.", "values": {"conductivity_W_per_m_K": null}, "structure": {"cell": {"a": 8.614, "c": 7.066}, "sites": [["K", "4a", 0, 0, 0.25], ["K", "4b", 0, 0.5, 0.25], ["O", "8h", 0.22, 0.72, 0], ["O", "16k", 0.0665, 0.7507, 0]], "relaxed_in": "r²SCAN", "starting_structure": "a measured one from the Crystallography Open Database"}, "ground_state": {"method": "r²SCAN", "program": "dft", "energy_above_hull_meV_per_atom": 45, "magnetic_order": "antiferromagnetic"}, "notes_on_the_results": {"notes": ["The conductivity isn't settled, since the calculation gives its phonons a mean width of 78.1% of their frequencies, counting none as over 100%, which is too wide for the method, whose limit is 8%. That width may be the method's error, since the crystal has stiff bonds, with phonons up to 1080 cm⁻¹, and where such bonds swing, as in a molecular ion, this method can overstate four-phonon scattering. Without four-phonon scattering, whose calculated rates are unsure once they are so high, the mean width would be 6.5%. The fitted force constants give no imaginary phonon.", "The solution itself came to 0.64 W/(m K), as a mean over directions. That and the figures below may be far off, and count as no values. In our tests, crystals that were too anharmonic mostly came out at 0.4 to 0.9 times their measured conductivities, but CuI at 4 times. The force constants were fitted to the forces in 68 randomly displaced supercells, with Born charges found by perturbation theory with PBEsol, on the crystal as relaxed in that.", "By direction, the solution came to 0.87 W/(m K) in the plane of a and b, and 0.18 along c.", "The heat capacity is 2.02 MJ/(m³ K). In displacements as large as classical thermal motion's, the cubic forces are 21% of the harmonic ones. The strongest bonds set that figure, which says little of a loosely held atom. Over all the modes, most of which carry little heat, the phonons' widths are on average 78.1% of their frequencies, and would be 6.5% without four-phonon scattering. Four-phonon collisions make 60% of the scattering of those that carry the heat.", "Half of the heat is carried by phonons below 33 cm⁻¹, and nine tenths below 89, in a spectrum that reaches 1080 and whose widest gap runs from 243 to 642. Half is carried by free paths of over 3.3 nm, in modes that hold 0.25% of the heat capacity. Half is carried by phonons that are faster than 2.1 km/s, and half by those that live longer than 1.5 ps. These medians follow whichever modes still carry the heat, so more scattering can raise them. Those figures are of the mean over directions. In the worst one, half of the heat is carried by modes that hold 0.18% of the heat capacity, and the carriers' velocities have a median component that way of 1.7 km/s, and their lifetimes a median of 1.2 ps. In the best, those are 0.12%, 1.5 km/s and 1.8 ps.", "By frequency, in steps of 20 cm⁻¹ from zero, the shares of the heat are 19, 54, 13, 2, 4, 1 and 2%, with 5% above 140. By branch, counted from the lowest at each wavevector, the first 6 carry 17, 38, 31, 1, 1 and 1%, and the other 42 together 12%.", "These are the 8 modes with the largest shares of the heat on this mesh of 350 wavevectors, each with its number of equivalent wavevectors, its frequency, speed and lifetime, and their joint share: branch 3 at q = (1/5, 0, 0), ×4, 34 cm⁻¹, 4.3 km/s, 2.9 ps, 17.2%; branch 2 at q = (1/5, 0, 0), ×4, 17 cm⁻¹, 2.1 km/s, 9.3 ps, 14.1%; branch 3 at q = (0, 0, 1/7), ×2, 27 cm⁻¹, 3.9 km/s, 2.8 ps, 5.6%; branch 2 at q = (1/5, 0, 1/7), ×8, 25 cm⁻¹, 2.4 km/s, 1.6 ps, 4.5%; branch 3 at q = (1/5, 0, 1/7), ×8, 39 cm⁻¹, 3.6 km/s, 0.62 ps, 4.2%; branch 2 at q = (1/5, 1/5, 0), ×4, 28 cm⁻¹, 2.5 km/s, 1.8 ps, 3.1%; branch 1 at q = (1/5, 0, 1/7), ×8, 21 cm⁻¹, 2.0 km/s, 1.5 ps, 3.1%; branch 2 at q = (1/5, 1/5, 1/7), ×8, 30 cm⁻¹, 2.3 km/s, 1.0 ps, 2.6%. The modes nearest Γ also stand for the longer waves that the mesh misses, so their shares, and those of the lowest frequencies, depend on the mesh. The four-phonon rates are sampled at random, so the lifetime and share of a mode that is scattered mostly that way can be far off.", "It would be 75% higher without four-phonon scattering, the same with one isotope of each element, and the same by relaxation times. Tunnelling between modes gives 83% of it, or 0.53 W/(m K), which is left out of the shares of the heat above. Our own correction for the longest sound waves, which phono3py's mesh samples poorly, gives 4% of the conductivity. In grains of 100 nm, whose walls scatter every phonon, it is 0.63 W/(m K), or 98% as much. That includes 0.53 W/(m K) of tunnelling, which was calculated again with the walls' scattering added to the modes' widths. Of the heat in those grains, tunnelling aside, half is carried below 33 cm⁻¹ and nine tenths below 91, and the lowest three branches carry 84%. With tunnelling, the conductivity within such a grain is 0.86 W/(m K) along a, 0.86 along b and 0.18 along c. Tunnelling isn't calculated again for the mean values without four-phonon scattering and with one isotope of each element, but is held at 0.53 W/(m K).", "By the fitted force constants, the lowest optical mode at Γ is 68 cm⁻¹, with 74% of its kinetic energy on O (50% on O1 and 24% on O2) and 26% on K (14% on K2 and 12% on K1); and the lowest mode of the waves that double the cell, at q = (1/2, 1/2, 0), is 43 cm⁻¹, moving the atoms mostly along c, with 65% of its kinetic energy on O (39% on O1 and 26% on O2) and 35% on K (20% on K1 and 14% on K2). A mode can be low because its atoms are heavy, so these shares needn't show which atom is held most loosely.", "At 300 K its phonons are strongly damped. Heat then also shifts their frequencies, which is left out, and can change the value by a third or more. The widths and the four-phonon share may be too high, and the conductivity too low, since the crystal has stiff bonds, with phonons up to 1080 cm⁻¹, and where such bonds swing, as in a molecular ion, this method can overstate four-phonon scattering.", "A separate calculation of its harmonic spectrum, by frozen waves, found no imaginary mode at its own wavevectors."]}, "run_times": {"this_property": ["Drawing of randomly displaced supercells: 1 s on 4 vCPUs (Intel Xeon).", "r²SCAN single point, 72 runs (spin-polarised): from 21 s (48 atoms, 2×2×2 k-mesh) to 3.5 min (80 atoms, 12 k-points) on 4 vCPUs, summing to 86 min.", "PBEsol single point, 2 runs (16 atoms, spin-polarised): 9 s (32 k-points) and 11 s (192 k-points) on 4 vCPUs.", "PBEsol relaxation (16 atoms, 32 k-points, spin-polarised, 6 steps): 9 s on 4 vCPUs (Intel Xeon 6975P-C).", "PBEsol single point with band energies, 3 runs (16 atoms, 192 k-points, spin-polarised): from 14 s (bands at 12 k-points) to 51 s (bands at 54 k-points) on 4 vCPUs, summing to 81 s.", "PBEsol DFPT permittivity and Born charges with their ground state (16 atoms, 96 k-points, 384-point k-mesh for the field's response in a reduced basis, 640-point k-mesh for the sum of the electric susceptibility, spin-polarised): 97 s on one H100 GPU.", "phono3py and FourPhonon, phonon Boltzmann transport with three-phonon scattering and randomly sampled four-phonon processes, after a fit of force constants to given forces (16 atoms, 350 three-phonon q-points): 2.2 min on 16 vCPUs (AMD EPYC).", "Together these used 6.4 vCPU-hours and 97 s of an H100."]}}